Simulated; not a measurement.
{"formula": "LaAgSnTe3", "space_group": "P2_1/m", "property": "effective masses", "method": {"name": "r²SCAN+rVV10 without spin–orbit coupling or phonons, as the bare bands' conductivity masses, averaged over each edge's carriers at 300 K", "program": "The DFT code and BoltzTraP2 26.3.1", "known_error": "In our tests against HSE06 with spin–orbit coupling, r²SCAN's mean masses were 8% off for the electrons of 12 semiconductors and 13% off for the holes of nine, which were mostly too light."}, "notes": ["A carrier's mass is the harmonic mean over directions.", "The distance to the next band is the least at one k-point, among the states within 0.1 eV of the edge.", "Spin–orbit coupling on its heavy atoms can change the masses markedly.", "Coordinates of k are in the reciprocal axes of the conventional cell.", "The remaining notes are on the crystal's structure and ground state.", "r²SCAN+rVV10 puts Cu's and Ag's filled d levels too high, so such a compound's gap is typically 0.6 to 1.1 eV too narrow, and can close."], "structure": {"cell": {"a": 9.117, "b": 4.36, "c": 9.734, "beta": 102.48}, "sites": [["Ag", "2e", 0.0784, 0.25, 0.0772], ["La", "2e", 0.1764, 0.25, 0.7387], ["Sn", "2e", 0.6628, 0.25, 0.6546], ["Te", "2e", 0.0931, 0.25, 0.3746], ["Te", "2e", 0.5832, 0.25, 0.3354], ["Te", "2e", 0.7512, 0.25, 0.0018]], "relaxed_in": "r²SCAN+rVV10", "starting_structure": "a calculated one from the Alexandria database"}, "values": {"electron_mass_mₑ": 0.66, "electron_masses_by_direction_mₑ": {"at 10° from [10−1]": 1.4, "across that direction": 0.52}, "electron_density_of_states_mass_mₑ": 0.86, "effective_density_of_conduction_states_at_300_K_per_cm3": 2e+19, "conduction_bottom_at": "Γ", "distance_to_the_next_conduction_band_eV": 0.01, "hole_mass_mₑ": 0.35, "hole_masses_by_direction_mₑ": {"along b": 0.2, "at 10° from a": 0.34, "at 10° from the normal to the ab plane": 1.7}, "hole_density_of_states_mass_mₑ": 0.55, "effective_density_of_valence_states_at_300_K_per_cm3": 1e+19, "valence_top_at": "zone-boundary point k = (0.5, 0, −0.5)", "distance_to_the_next_valence_band_eV": 0.35}, "ground_state": {"method": "r²SCAN+rVV10", "program": "dft", "energy_above_hull_meV_per_atom": 41, "magnetic_order": "none"}, "run_times": {"this_property": ["r²SCAN+rVV10 single point with band energies, 6 runs (12 atoms, 24 k-points): from 9 s (bands at 48 k-points) to 29 s (bands at 280 k-points) on 16 vCPUs (AMD EPYC), summing to 2.2 min.", "r²SCAN+rVV10 single point with band energies (12 atoms, 24 k-points, bands at 1 k-point): 21 s on 4 vCPUs (AMD EPYC).", "BoltzTraP2, band interpolation and Boltzmann transport (12 atoms, 4 bands, 809 irreducible k-points): 29 s on 4 vCPUs (AMD EPYC).", "Together these used 38 vCPU-minutes."]}}